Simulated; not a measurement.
{"formula": "Hg3AsS4Cl", "space_group": "P6_3mc", "property": "infrared spectrum", "method": {"name": "r²SCAN, from the harmonic vibrations at Γ and the Born charges", "program": "dft", "known_error": "In our tests of r²SCAN on 200 measured infrared and Raman lines of 41 crystals, half of the frequencies were within 1.6% and nine in ten within 7%, soft ones worst, but no intensity was compared with a measurement."}, "notes": ["By symmetry, the optical modes are 9E2, seen in Raman spectra alone; 6A1 + 8E1, seen in both Raman and infrared spectra; and 2A2 + 7B1 + 2B2, seen in neither.", "Only a few kinds of bond are examined in naming a mode's motion, so it may also stretch others.", "The lines are at their harmonic, transverse frequencies. Stability away from Γ wasn't calculated. Intensities are areas, averaged over directions and for a mole of the formula as it's written. A relative one has the largest as 100, and is null where symmetry forbids the line. Brackets give the direction of the field that is absorbed. Only the main shares of the kinetic energy are given.", "The values leave out spin–orbit coupling.", "The remaining notes are on the crystal's structure and ground state.", "The gap in r²SCAN is typically 20 to 30% too narrow, by our tests."], "caution": "Some of these results are doubtful; see the notes after them.", "values": {"infrared_active_lines": 14, "strongest_line_cm-1": 203, "its_intensity_km_per_mol": 682, "total_intensity_km_per_mol": 2244, "highest_polar_longitudinal_frequency_cm-1": 383, "lines": [{"frequency_cm-1": 17, "symmetry": "E2", "relative_intensity": null, "raman_active": true, "kinetic_energy": "Hg 96%"}, {"frequency_cm-1": 24, "symmetry": "B2", "relative_intensity": null, "raman_active": false, "kinetic_energy": "Hg 95%"}, {"frequency_cm-1": 25, "symmetry": "A2", "relative_intensity": null, "raman_active": false, "kinetic_energy": "Hg 95%"}, {"frequency_cm-1": 25, "symmetry": "E1 (⊥ c)", "relative_intensity": 4, "raman_active": true, "kinetic_energy": "Hg 96%"}, {"frequency_cm-1": 35, "symmetry": "E2", "relative_intensity": null, "raman_active": true, "kinetic_energy": "Hg 86%"}, {"frequency_cm-1": 45, "symmetry": "B1", "relative_intensity": null, "raman_active": false, "kinetic_energy": "Hg 78%"}, {"frequency_cm-1": 54, "symmetry": "E2", "relative_intensity": null, "raman_active": true, "kinetic_energy": "Hg 84%"}, {"frequency_cm-1": 55, "symmetry": "E1 (⊥ c)", "relative_intensity": 0, "raman_active": true, "kinetic_energy": "Hg 88%"}, {"frequency_cm-1": 69, "symmetry": "A1 (∥ c)", "relative_intensity": 7, "raman_active": true, "kinetic_energy": "Hg 56%, As 23%, S 16%"}, {"frequency_cm-1": 79, "symmetry": "E2", "relative_intensity": null, "raman_active": true, "kinetic_energy": "Cl 38%, As 34%, S 22%"}, {"frequency_cm-1": 84, "symmetry": "B1", "relative_intensity": null, "raman_active": false, "kinetic_energy": "As 40%, Hg 33%, S 22%"}, {"frequency_cm-1": 84, "symmetry": "E1 (⊥ c)", "relative_intensity": 3, "raman_active": true, "kinetic_energy": "Cl 46%, As 33%, S 19%"}, {"frequency_cm-1": 93, "symmetry": "A1 (∥ c)", "relative_intensity": 0, "raman_active": true, "kinetic_energy": "Hg 59%, As 27%"}, {"frequency_cm-1": 96, "symmetry": "B1", "relative_intensity": null, "raman_active": false, "kinetic_energy": "Hg 71%"}, {"frequency_cm-1": 96, "symmetry": "E1 (⊥ c)", "relative_intensity": 62, "raman_active": true, "kinetic_energy": "Cl 44%, Hg 25%, As 18%"}, {"frequency_cm-1": 105, "symmetry": "E2", "relative_intensity": null, "raman_active": true, "kinetic_energy": "Cl 59%, As 19%"}, {"frequency_cm-1": 129, "symmetry": "A1 (∥ c)", "relative_intensity": 19, "raman_active": true, "kinetic_energy": "Cl 87%"}, {"frequency_cm-1": 152, "symmetry": "B1", "relative_intensity": null, "raman_active": false, "kinetic_energy": "Cl 90%"}, {"frequency_cm-1": 201, "symmetry": "E2", "relative_intensity": null, "raman_active": true, "kinetic_energy": "S 91%"}, {"frequency_cm-1": 203, "symmetry": "E1 (⊥ c)", "relative_intensity": 100, "raman_active": true, "kinetic_energy": "S 89%"}, {"frequency_cm-1": 227, "symmetry": "B2", "relative_intensity": null, "raman_active": false, "kinetic_energy": "S 95%"}, {"frequency_cm-1": 228, "symmetry": "A2", "relative_intensity": null, "raman_active": false, "kinetic_energy": "S 95%"}, {"frequency_cm-1": 256, "symmetry": "A1 (∥ c)", "relative_intensity": 0, "raman_active": true, "kinetic_energy": "S 97%"}, {"frequency_cm-1": 259, "symmetry": "B1", "relative_intensity": null, "raman_active": false, "kinetic_energy": "S 93%"}, {"frequency_cm-1": 262, "symmetry": "E2", "relative_intensity": null, "raman_active": true, "kinetic_energy": "S 88%"}, {"frequency_cm-1": 262, "symmetry": "E1 (⊥ c)", "relative_intensity": 56, "raman_active": true, "kinetic_energy": "S 85%"}, {"frequency_cm-1": 278, "symmetry": "B1", "relative_intensity": null, "raman_active": false, "kinetic_energy": "S 85%"}, {"frequency_cm-1": 279, "symmetry": "A1 (∥ c)", "relative_intensity": 7, "raman_active": true, "kinetic_energy": "S 80%"}, {"frequency_cm-1": 283, "symmetry": "E1 (⊥ c)", "relative_intensity": 5, "raman_active": true, "kinetic_energy": "S 98%"}, {"frequency_cm-1": 285, "symmetry": "E2", "relative_intensity": null, "raman_active": true, "kinetic_energy": "S 97%"}, {"frequency_cm-1": 313, "symmetry": "E2", "relative_intensity": null, "raman_active": true, "kinetic_energy": "S 69%, As 31%", "motion": "stretches As–S"}, {"frequency_cm-1": 318, "symmetry": "E1 (⊥ c)", "relative_intensity": 64, "raman_active": true, "kinetic_energy": "S 71%, As 28%", "motion": "stretches As–S"}, {"frequency_cm-1": 382, "symmetry": "A1 (∥ c)", "relative_intensity": 1, "raman_active": true, "kinetic_energy": "S 75%, As 24%", "motion": "stretches As–S"}, {"frequency_cm-1": 384, "symmetry": "B1", "relative_intensity": null, "raman_active": false, "kinetic_energy": "S 73%, As 26%", "motion": "stretches As–S"}]}, "structure": {"cell": {"a": 7.511, "c": 9.263}, "sites": [["Hg", "6c", 0.4967, 0.5033, 0], ["As", "2a", 0, 0, 0.0166], ["S", "2b", "1/3", "2/3", 0.1349], ["S", "6c", 0.1487, 0.8513, 0.3853], ["Cl", "2b", "1/3", "2/3", 0.7115]], "relaxed_in": "r²SCAN", "starting_structure": "a measured one from the Crystallography Open Database"}, "ground_state": {"method": "r²SCAN", "program": "dft", "energy_above_hull_meV_per_atom": 11, "magnetic_order": "none"}, "notes_on_the_results": {"notes": ["The Born charges, as means over directions and each element's atoms, are 2.41 for Hg, 1.91 for As, −1.82 for S and −1.86 for Cl. A line's dipole needn't follow from the mean Born charges, since their principal values run from 1.47 to 3.03 for Hg, from 0.50 to 2.61 for As and from −2.93 to −0.63 for S.", "The lowest vibration at Γ, at 17 cm⁻¹, is too near zero to tell whether the crystal would distort.", "The remaining notes are on the crystal's structure and ground state.", "Its volume ends 5% larger than in the measured structure from which it began, which is beyond the usual error."]}, "run_times": {"this_property": ["r²SCAN DFPT Γ-point phonons, permittivity and Born charges with their ground state (18 atoms, 48 k-points, further k-points of its own for the field's response): 2.6 min on 16 vCPUs (Intel Xeon).", "r²SCAN DFPT Γ-point phonons with their ground state (18 atoms, 180 k-points): 5.5 min on 16 vCPUs (Intel Xeon).", "Together these used 2.2 vCPU-hours."]}}